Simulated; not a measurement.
{"subject": "SnO₂ with Mo on 4.17% of the Sn sites (1.1×10²¹ cm⁻³)", "series": ["Dopants on 4.17% of the Sn sites of SnO₂ (1.1×10²¹ cm⁻³)", "Mo on Sn in SnO₂"], "host": {"name": "SnO₂", "space_group": "P4_2/mnm", "conventional_vectors_ang": {"a": [4.759, 0.0, 0.0], "b": [0.0, 4.759, 0.0], "c": [0.0, 0.0, 3.201]}, "about": "Its lattice was relaxed beforehand in our DFT code, with r²SCAN.", "conduction_edge_at": "Γ", "valence_edge_at": "Γ"}, "cell": {"about": "One neutral dopant in a periodic cell with the undoped lattice, so the dopants form an ordered array, all of them substitutional, with no pairs, clusters or compensating defects. It doesn't show whether so much can be dissolved, or how much of it would be active in a real sample. In particular, one neutral dopant can't form a negative DX centre by taking another's electron.", "formula": "Sn23O48Mo", "nearest_dopants_apart_ang": 9.5, "vectors_ang": [[0.0, 9.519, 0.0], [-9.519, 0.0, 0.0], [4.759, 4.759, 9.603]]}, "structure": {"method": "r²SCAN in VASP 6.6.1 (our patched build), on a k-mesh of 3×3×3, through Γ, with our own optimiser. PBEsol first relaxed 6 starts with no symmetry in a cell of 72 atoms: the dopant on its site, with its neighbours moved out or in, with a bond broken in either of two ways, and shaken. r²SCAN then relaxed the lowest few there, each with the symmetry that it nearly had, and the best once more with no symmetry and a bond stretched. That search was repeated in a cell of 48 atoms, where free electrons cost more, and its best form, if new, was tried too. A form with less symmetry is taken only if it's lower by about 0.03 eV. In r²SCAN, a dopant whose valence differs from the replaced atom's began with a moment, and unless one is given lost it, or was lower without it. A hybrid's own relaxation, which wasn't run, might trap a carrier that this leaves free.", "known_error": "The search can miss a lower form for a dopant with two or more spare electrons. ", "site": "Sn site, beside 6 O", "point_group": "mmm", "keeps_the_site's_symmetry": true, "dopant's_move_ang": 0.0, "bonds_ang": ["O 2.004", "O 2.004", "O 2.044", "O 2.044", "O 2.044", "O 2.044"], "moment_bohr_magnetons": 1.93, "the_replaced_atom's_bonds_ang": ["O 2.058", "O 2.058", "O 2.067", "O 2.067", "O 2.067", "O 2.067"], "atoms_near_the_dopant_ang": ["Mo 0.000 0.000 0.000", "O 1.417 1.417 0.000", "O -1.417 -1.417 0.000", "O -0.916 0.916 1.580", "O -0.916 0.916 -1.580", "O 0.916 -0.916 1.580", "O 0.916 -0.916 -1.580", "Sn 0.000 0.000 -3.197", "Sn 0.000 0.000 3.197", "O -3.312 1.461 0.000", "O -1.461 3.312 0.000", "O 1.461 -3.312 0.000", "O 3.312 -1.461 0.000", "Sn 2.374 2.374 1.602", "Sn -2.375 2.375 1.598", "Sn -2.375 2.375 -1.598", "Sn 2.374 2.374 -1.602", "Sn 2.375 -2.375 1.598", "Sn -2.374 -2.374 1.602", "Sn -2.374 -2.374 -1.602", "Sn 2.375 -2.375 -1.598", "O 1.454 1.454 -3.201", "O -1.454 -1.454 3.202", "O -1.454 -1.454 -3.201", "O 1.454 1.454 3.202"]}, "lattice_strain": {"method": "r²SCAN in VASP 6.6.1 (our patched build): the doped cell's stress, less the undoped cell's and corrected for the plane waves' cutoff and the forces left on its atoms, over the host's stiffness. This is the strain that would free the cell, to first order, averaged over the dopant's orientations. It includes the free carriers' own effect. The bands below are at the undoped lattice, and the gap's further change is the undoped host's under this strain, in r²SCAN.", "known_error": "Against measured lattices, for 17 dopants in Si, Ge, diamond, GaAs, GaSb and two oxides, the median error in the strain over the dopants' density was 0.25 Å³, or 9%, with every sign right, which passed our check. In those oxides, Nb's in SrTiO₃ was 1% too large, and Sn's in In₂O₃ 37% too small. It has no layered host. ", "mean_linear_strain_percent": -0.041, "by_axis_percent": {"across c": -0.084, "along c": 0.046}, "linear_strain_over_the_dopants'_density_ang3": -0.36, "gap's_further_change_eV": 0.011}, "bands": {"method": "Each method is a self-consistent run in VASP 6.6.1 (our patched build) on the structure above, with a Gaussian smearing of 0.08 eV and no spin–orbit coupling. Our own script unfolds its orbitals by projecting them on the host's Bloch states. A doped cell's band edge is where most of the weight of the host's edge state has gone, so the dopant's own states may lie in the gap beyond it. Where the dopant splits degenerate states, an edge or valley is the mean of those that fold onto one k-point of the cell. Changes are from the same cell with no dopant, and an edge's own shift is against the mean potential at the cores of the host's atoms beyond the dopant's neighbours. A share on an atom is that of the weight within all the atoms' spheres. Carriers count as free where over half of their orbital (or 35%, if that gives a whole number of them) lies on the host's few states nearest the edge, or nearly all on its nearest dozen, and the edge itself holds some. Two filled orbitals that share one such state evenly count as one. The plane waves reach 430 eV, with the PAW files Mo_sv, O_GW and Sn_d. The undoped host's Fermi surface for that many carriers comes from fine k-meshes of its primitive cell, in the same method, at 0 K, and gives the rigid bands' values. The unfolded band's shift and slope at one pair of k-points then give the values with the dopant, and those with the same carriers in a uniform background in its place. Those points lie away from the array's Bragg planes, on HSE06's surface for the nearest of 0.5, 1, 2 or 3 carriers in the cell. An ordered array also slows an orbital just by mixing in the host's states that it folds nearby, as a random alloy wouldn't. So the slope is divided by that which the same mixture of up to 14 of the nearest would have in the rigid bands. The Fermi level and the edges keep the array's repulsion between those states, except among nearly level ones, whose mean is taken. The optical mass is ne²/ε₀ωp², with ωp unscreened, so a measured plasma edge lies lower by about √ε∞. It has no enhancement by phonons. None of these functionals has the carriers' dynamical screening, which narrows a real doped crystal's gap, and only the hybrid has part of their exchange. The absorption edge is the lowest vertical transition that the carriers don't block, whether or not it's allowed, with no excitons or band tails. The band that holds no carriers is taken to shift as its edge does. The array folds host states near the conduction edge onto each other, and the dopant's self-consistent potential mixes them. The scattering potential is the root-mean-square matrix element between those that first become nearly level, about 1.50 eV from the edge and 0.65 Å⁻¹ apart, times the cell's volume. Where a second band is nearly level at the same wavevector, the mean includes the element with it too, which may be zero by symmetry. In the Born approximation the rate of scattering between them goes as its square. It isn't a mobility, and says nothing of scattering between other states. It's left out where the dopant mixes them strongly with further levels. Levels are from the doped cell's valence edge, and their ranges are over the k-points that were run. The dopant's own are the states with over a quarter of their weight on it, within the energies that were looked at.", "known_error": "The masses missed our check against measured plasma energies: for 10 pairs of host and dopant, HSE06's median error was 32%, and the meta-GGAs' 19 to 34%. In HSE06, Mo in In₂O₃ got no mass, and counts as a miss. P in Ge was within 1%, Sn in In₂O₃ about 10% too light, C in GaAs 45% too heavy, and Nb in SrTiO₃ 65% too light. Two labs' masses for Al in ZnO themselves differ by a factor of 1.8. The rise of the absorption edge, or of the Fermi level over the valence edge, missed our check: for 10 donors in oxides and GaN, HSE06's was always above the measured one, by a median of 0.24 eV, or 82%, and the meta-GGAs' by 0.23 to 0.29 eV. It had the right order in 39 of the 41 pairs of one lab's samples that differ by over 0.05 eV. The gap's narrowing by carriers missed our check: for Si in β-Ga₂O₃ and Zn in GaAs, HSE06 gave only about 12% of that inferred from measurements, and the meta-GGAs about 5%. Which of a dopant's carriers are bound, and its own levels, weren't checked against measurements, and one dopant in a cell can't be a mixture of charge states. Mo on 6.25% of In₂O₃'s In sites has no free electrons here in HSE06, though measured Mo-doped films have 2 to 5×10²⁰ cm⁻³. In our tests on F in ZnO and Al in Si, a cutoff of 620 eV with finer grids moved the meta-GGAs' change of gap, Fermi level and mass by at most 1%. For Al in 54 atoms of Si, a finer k-mesh moved HSE06's by 3%, 1% and under 1%. The array's shape matters. For 147 dopants in two shapes of cell, scaled to one concentration, r²SCAN's change of gap differed by a median of 0.012 eV (28% of it), and for one in ten by over 0.04 eV, or more than its own size. Between two shapes of cell, for 120 donors and acceptors in r²SCAN, the dopant's effect on the Fermi level differed by a median of 0.006 eV (2% of its depth), and for one in ten by over 0.04 eV (9%). Its effect on the mass differed by under 4% of the mass for nine in ten. ", "HSE06, a screened hybrid": {"k_mesh": "2×2×2, shifted off Γ", "spin": "It was started with a moment, and the array's moments are all parallel. An edge's level is the two spins' mean.", "outcome": "It gives no free carriers.", "moment_bohr_magnetons": {"cell": 2.0, "in_the_dopant's_sphere": 1.7, "in_its_neighbours'": 0.01}, "undoped_gap_eV": 2.828, "gap_change_eV": 0.138, "conduction_edge": {"shift_eV": 0.152, "weight_kept_percent": 96, "on_the_dopant_percent": 0.8, "minority_spin_over_majority_eV": 0.013}, "valence_edge": {"shift_eV": 0.014, "weight_kept_percent": 100, "on_the_dopant_percent": 0.0, "minority_spin_over_majority_eV": 0.009}, "gap_between_the_cell's_filled_and_empty_bands_at_the_k_points_run_eV": 0.755, "conduction_band_at_the_level_that_one_electron_for_each_dopant_would_reach": {"slope_over_the_undoped_band's": 0.95, "with_only_the_seven_nearest_put_down_to_the_array": 0.95, "with_the_array's_own_slowing": 0.92, "weight_kept_percent": 96, "on_the_dopant_percent": 0.6, "mostly_in_its_shell": "d", "on_the_replaced_atom_when_undoped_percent": 2.3}, "scattering_potential_for_electrons_eV_ang3": 60.0, "impurity_bands_in_the_gap": [{"spin": "majority", "mean_eV": 1.34, "range_eV": [1.34, 1.35], "filled_percent": 100, "on_the_dopant_percent": 75, "on_its_neighbours_percent": 9, "can_hold_electrons": 1}, {"spin": "majority", "mean_eV": 2.18, "range_eV": [2.16, 2.2], "filled_percent": 100, "on_the_dopant_percent": 70, "on_its_neighbours_percent": 21, "can_hold_electrons": 1}], "dopant's_own_levels": [{"shell": "d", "lies": "in the gap", "spin": "majority", "mean_eV": 1.34, "range_eV": [1.34, 1.35], "filled_percent": 100, "on_the_dopant_percent": 75}, {"shell": "d", "lies": "in the gap", "spin": "majority", "mean_eV": 2.18, "range_eV": [2.16, 2.2], "filled_percent": 100, "on_the_dopant_percent": 70}, {"shell": "d", "lies": "in the conduction band", "spin": "majority", "mean_eV": 4.33, "range_eV": [4.3, 4.35], "filled_percent": 0, "on_the_dopant_percent": 74}, {"shell": "d", "lies": "in the conduction band", "spin": "minority", "mean_eV": 5.13, "range_eV": [4.86, 5.34], "filled_percent": 0, "on_the_dopant_percent": 65}, {"shell": "d", "lies": "in the conduction band", "spin": "minority", "mean_eV": 5.72, "range_eV": [5.63, 5.76], "filled_percent": 0, "on_the_dopant_percent": 66}], "energies_looked_at_eV": [-1.2, 6.5], "notes": ["The cell's own gap is narrower than that between these edges, since other states lie between them."]}, "r²SCAN, a meta-GGA": {"k_mesh": "4×4×4, shifted off Γ", "spin": "It was started with a moment, and the array's moments are all parallel. An edge's level is the two spins' mean.", "outcome": "States that aren't host-like lie at the Fermi level and pin it, so each dopant gives about 0.07 free electrons to the host's conduction band, or 8.0×10¹⁹ cm⁻³. That is our estimate of what the band holds once it has one Fermi level with those states, whose own levels are held fixed. The run's coarse k-mesh counts 0.08. It's more sensitive still to the dopant's bonds, which are r²SCAN's in every method. ", "moment_bohr_magnetons": {"cell": 1.93, "in_the_dopant's_sphere": 1.61, "in_its_neighbours'": 0.01}, "undoped_gap_eV": 1.787, "gap_change_eV": 0.149, "conduction_edge": {"shift_eV": 0.143, "weight_kept_percent": 95, "on_the_dopant_percent": 1.0, "minority_spin_over_majority_eV": 0.012}, "valence_edge": {"shift_eV": -0.006, "weight_kept_percent": 100, "on_the_dopant_percent": 0.0, "minority_spin_over_majority_eV": 0.005}, "free_electrons": {"with_the_dopant": {"fermi_level_above_the_conduction_edge_eV": 0.268, "fermi_level_above_the_valence_edge_eV": 2.205, "absorption_edge's_rise_eV": 0.45}, "undoped_with_rigid_bands": {"fermi_level_above_the_conduction_edge_eV": 0.286, "absorption_edge's_rise_eV": 0.321, "optical_mass_in_electron_masses": 0.256, "optical_mass_by_axis": {"across c": 0.274, "along c": 0.226}, "unscreened_plasma_energy_eV": 0.658, "states_at_the_fermi_level_per_eV_cm3": 4.6e+20}, "rigid_bands'_change_with_spin_orbit_coupling": {"fermi_level's_depth_eV": 0.0, "optical_mass_percent": 0}}, "conduction_band_at_the_level_that_one_electron_for_each_dopant_would_reach": {"slope_over_the_undoped_band's": 0.94, "with_only_the_seven_nearest_put_down_to_the_array": 0.94, "with_the_array's_own_slowing": 0.92, "weight_kept_percent": 96, "on_the_dopant_percent": 0.6, "mostly_in_its_shell": "d", "on_the_replaced_atom_when_undoped_percent": 2.2}, "scattering_potential_for_electrons_eV_ang3": 52.0, "impurity_bands_in_the_gap": [{"spin": "majority", "mean_eV": 1.27, "range_eV": [1.26, 1.27], "filled_percent": 100, "on_the_dopant_percent": 76, "on_its_neighbours_percent": 8, "can_hold_electrons": 1}], "dopant's_own_levels": [{"shell": "d", "lies": "in the gap", "spin": "majority", "mean_eV": 1.27, "range_eV": [1.26, 1.27], "filled_percent": 100, "on_the_dopant_percent": 76}, {"shell": "d", "lies": "in the conduction band", "spin": "majority", "mean_eV": 2.16, "range_eV": [2.14, 2.19], "filled_percent": 93, "on_the_dopant_percent": 71}, {"shell": "d", "lies": "in the conduction band", "spin": "majority", "mean_eV": 2.86, "range_eV": [2.85, 2.88], "filled_percent": 0, "on_the_dopant_percent": 77}, {"shell": "d", "lies": "in the conduction band", "spin": "minority", "mean_eV": 3.89, "range_eV": [3.53, 4.45], "filled_percent": 0, "on_the_dopant_percent": 68}], "energies_looked_at_eV": [-1.2, 5.4], "notes": ["The sampled k-points lie too far beyond this Fermi surface to give a mass with the dopant."]}, "TASK, a meta-GGA made for band gaps": {"k_mesh": "4×4×4, shifted off Γ", "spin": "It was started with a moment, and the array's moments are all parallel. An edge's level is the two spins' mean.", "outcome": "It gives no free carriers.", "moment_bohr_magnetons": {"cell": 2.0, "in_the_dopant's_sphere": 1.8, "in_its_neighbours'": -0.11}, "undoped_gap_eV": 2.653, "gap_change_eV": 0.14, "conduction_edge": {"shift_eV": 0.144, "weight_kept_percent": 96, "on_the_dopant_percent": 0.7, "minority_spin_over_majority_eV": 0.025}, "valence_edge": {"shift_eV": 0.004, "weight_kept_percent": 100, "on_the_dopant_percent": 0.0, "minority_spin_over_majority_eV": -0.003}, "gap_between_the_cell's_filled_and_empty_bands_at_the_k_points_run_eV": 0.227, "conduction_band_at_the_level_that_one_electron_for_each_dopant_would_reach": {"slope_over_the_undoped_band's": 0.94, "with_only_the_seven_nearest_put_down_to_the_array": 0.94, "with_the_array's_own_slowing": 0.91, "weight_kept_percent": 95, "on_the_dopant_percent": 0.7, "mostly_in_its_shell": "d", "on_the_replaced_atom_when_undoped_percent": 2.3}, "scattering_potential_for_electrons_eV_ang3": 57.0, "impurity_bands_in_the_gap": [{"spin": "majority", "mean_eV": 1.62, "range_eV": [1.62, 1.63], "filled_percent": 100, "on_the_dopant_percent": 77, "on_its_neighbours_percent": 8, "can_hold_electrons": 1}, {"spin": "majority", "mean_eV": 2.53, "range_eV": [2.5, 2.55], "filled_percent": 100, "on_the_dopant_percent": 72, "on_its_neighbours_percent": 19, "can_hold_electrons": 1}], "dopant's_own_levels": [{"shell": "d", "lies": "in the gap", "spin": "majority", "mean_eV": 1.62, "range_eV": [1.62, 1.63], "filled_percent": 100, "on_the_dopant_percent": 77}, {"shell": "d", "lies": "in the gap", "spin": "majority", "mean_eV": 2.53, "range_eV": [2.5, 2.55], "filled_percent": 100, "on_the_dopant_percent": 72}, {"shell": "d", "lies": "in the conduction band", "spin": "majority", "mean_eV": 3.05, "range_eV": [3.04, 3.07], "filled_percent": 0, "on_the_dopant_percent": 77}, {"shell": "d", "lies": "in the conduction band", "spin": "minority", "mean_eV": 4.77, "range_eV": [4.38, 5.25], "filled_percent": 0, "on_the_dopant_percent": 70}], "energies_looked_at_eV": [-1.2, 6.3], "notes": ["The cell's own gap is narrower than that between these edges, since other states lie between them."]}, "LAK, a meta-GGA made for gaps and bonding": {"k_mesh": "4×4×4, shifted off Γ", "spin": "It was started with a moment, and the array's moments are all parallel. An edge's level is the two spins' mean.", "outcome": "It gives no free carriers.", "moment_bohr_magnetons": {"cell": 2.0, "in_the_dopant's_sphere": 1.7, "in_its_neighbours'": 0.03}, "undoped_gap_eV": 2.197, "gap_change_eV": 0.138, "conduction_edge": {"shift_eV": 0.144, "weight_kept_percent": 96, "on_the_dopant_percent": 0.8, "minority_spin_over_majority_eV": 0.011}, "valence_edge": {"shift_eV": 0.006, "weight_kept_percent": 100, "on_the_dopant_percent": 0.0, "minority_spin_over_majority_eV": 0.006}, "gap_between_the_cell's_filled_and_empty_bands_at_the_k_points_run_eV": 0.144, "conduction_band_at_the_level_that_one_electron_for_each_dopant_would_reach": {"slope_over_the_undoped_band's": 0.95, "with_only_the_seven_nearest_put_down_to_the_array": 0.94, "with_the_array's_own_slowing": 0.92, "weight_kept_percent": 96, "on_the_dopant_percent": 0.6, "mostly_in_its_shell": "d", "on_the_replaced_atom_when_undoped_percent": 2.3}, "scattering_potential_for_electrons_eV_ang3": 55.0, "impurity_bands_in_the_gap": [{"spin": "majority", "mean_eV": 1.28, "range_eV": [1.28, 1.29], "filled_percent": 100, "on_the_dopant_percent": 76, "on_its_neighbours_percent": 9, "can_hold_electrons": 1}, {"spin": "majority", "mean_eV": 2.16, "range_eV": [2.14, 2.19], "filled_percent": 100, "on_the_dopant_percent": 72, "on_its_neighbours_percent": 19, "can_hold_electrons": 1}], "dopant's_own_levels": [{"shell": "d", "lies": "in the gap", "spin": "majority", "mean_eV": 1.28, "range_eV": [1.28, 1.29], "filled_percent": 100, "on_the_dopant_percent": 76}, {"shell": "d", "lies": "in the gap", "spin": "majority", "mean_eV": 2.16, "range_eV": [2.14, 2.19], "filled_percent": 100, "on_the_dopant_percent": 72}, {"shell": "d", "lies": "in the conduction band", "spin": "majority", "mean_eV": 3.02, "range_eV": [3.0, 3.03], "filled_percent": 0, "on_the_dopant_percent": 77}, {"shell": "d", "lies": "in the conduction band", "spin": "minority", "mean_eV": 4.09, "range_eV": [3.92, 4.17], "filled_percent": 0, "on_the_dopant_percent": 74}, {"shell": "d", "lies": "in the conduction band", "spin": "minority", "mean_eV": 4.73, "range_eV": [4.44, 4.86], "filled_percent": 0, "on_the_dopant_percent": 60}], "energies_looked_at_eV": [-1.2, 5.8], "notes": ["The cell's own gap is narrower than that between these edges, since other states lie between them."]}, "agreement": "The methods disagree on the number of free carriers. At the undoped lattice the gap widens in HSE06, r²SCAN, TASK and LAK."}, "run_times": ["PBEsol relaxation of a doped cell in VASP, 6 runs (72 atoms): 335 to 1,190 s each on 16 vCPUs (AMD EPYC, Intel Xeon).", "r²SCAN relaxation of a doped cell in VASP, 7 runs (48 to 72 atoms): 1,147 to 6,977 s each on 32 vCPUs (AMD EPYC, Intel Xeon).", "PBEsol relaxation of a doped cell in VASP, 6 runs (48 atoms): 335 to 655 s each on 8 vCPUs (AMD EPYC, Intel Xeon).", "r²SCAN stress of the doped cell in VASP (72 atoms): 1,713 s on 32 vCPUs (AMD EPYC).", "r²SCAN stress of the undoped cell in VASP (72 atoms): 1,057 s on 32 vCPUs (AMD EPYC).", "r²SCAN bands of the doped cell in VASP (72 atoms): 1,789 s on 32 vCPUs (AMD EPYC).", "r²SCAN bands of the undoped cell in VASP (72 atoms): 1,164 s on 32 vCPUs (AMD EPYC).", "TASK bands of the doped cell in VASP (72 atoms): 1,564 s on 32 vCPUs (AMD EPYC).", "TASK bands of the undoped cell in VASP (72 atoms): 666 s on 32 vCPUs (AMD EPYC).", "LAK bands of the doped cell in VASP (72 atoms): 1,400 s on 32 vCPUs (Intel Xeon).", "LAK bands of the undoped cell in VASP (72 atoms): 1,071 s on 32 vCPUs (Intel Xeon).", "HSE06 bands of the doped cell in VASP (72 atoms): 12,373 s on 32 vCPUs (AMD EPYC).", "HSE06 bands of the undoped cell in VASP (72 atoms): 6,934 s on 32 vCPUs (AMD EPYC)."]}